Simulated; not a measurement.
{"formula": "BiCuPdSe3", "space_group": "P2_12_12_1", "property": "effective masses", "method": {"name": "r²SCAN without spin–orbit coupling or phonons, as the bare bands' conductivity masses, averaged over each edge's carriers at 300 K", "program": "The DFT code and BoltzTraP2 26.3.1"}, "notes": ["A carrier's mass is the harmonic mean over directions.", "The distance to the next band is the least at one k-point, among the states within 0.1 eV of the edge.", "Spin–orbit coupling on its heavy atoms can change the masses markedly.", "Coordinates of k are in the reciprocal axes of the conventional cell.", "The remaining notes are on the crystal's structure and ground state.", "r²SCAN puts Cu's and Ag's filled d levels too high, so such a compound's gap is typically 0.6 to 1.1 eV too narrow, and can close."], "caution": "Some of these results are doubtful; see the notes after them.", "structure": {"cell": {"a": 5.125, "b": 8.054, "c": 13.437}, "sites": [["Bi", "4a", 0.0879, 0.1216, 0.1326], ["Cu", "4a", 0.0301, 0.1147, 0.4393], ["Pd", "4a", 0.0068, 0.6342, 0.7503], ["Se", "4a", 0.2284, 0.1331, 0.9124], ["Se", "4a", 0.2331, 0.6331, 0.9142], ["Se", "4a", 0.2463, 0.3822, 0.7026]], "relaxed_in": "r²SCAN", "starting_structure": "a measured one from the Crystallography Open Database"}, "values": {"electron_mass_mₑ": 0.41, "electron_masses_by_direction_mₑ": {"along b": 0.31, "along a": 0.35, "along c": 0.83}, "electron_density_of_states_mass_mₑ": 0.69, "effective_density_of_conduction_states_at_300_K_per_cm3": 1.4e+19, "conduction_bottom_at": "near k = (0.33, 0, 0)", "distance_to_the_next_conduction_band_eV": 0.49, "hole_mass_mₑ": 1.0, "hole_masses_by_direction_mₑ": {"along c": 0.94, "along b": 1.0, "along a": 1.0}, "hole_density_of_states_mass_mₑ": 3.2, "effective_density_of_valence_states_at_300_K_per_cm3": 1.4e+20, "valence_top_at": "near k = (0.25, 0, 0)", "distance_to_the_next_valence_band_eV": 0.0}, "ground_state": {"method": "r²SCAN", "program": "dft", "energy_above_hull_meV_per_atom": 0, "magnetic_order": "none"}, "notes_on_the_results": {"notes": ["HSE06 puts the valence top near k = (0.45, 0.22, 0), so the holes' masses may differ from these.", "The gap of these bands, 0.48 eV, is well under HSE06's with spin–orbit coupling, 0.83, so their edges may be other states than the real ones, or have other shapes.", "The remaining notes are on the crystal's structure and ground state.", "The ground state's band edges weren't searched for again with spin–orbit coupling, so its gap with that may be too wide."], "on_the_method": {"known_error": "These bands' gap is far from HSE06's, which our tests don't cover, and a light band's mass can then be off by a factor of two or more."}}, "run_times": {"this_property": ["r²SCAN single point with band energies, 6 runs (24 atoms, 40 k-points): from 57 s (bands at 30 k-points) to 3.3 min (bands at 320 k-points) on 16 vCPUs (AMD EPYC), summing to 15 min.", "r²SCAN single point with band energies (24 atoms, 40 k-points, bands at 2 k-points): 58 s on 4 vCPUs (AMD EPYC).", "BoltzTraP2, band interpolation and Boltzmann transport (24 atoms, 10 bands, 703 irreducible k-points): 21 s on 4 vCPUs (AMD EPYC).", "Together these used 4.2 vCPU-hours."]}}